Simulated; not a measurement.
{"material": "amorphous Ge₄₀As₂₅S₃₅", "family": "infrared chalcogenide glasses", "design": {"base": "Ge", "second": "S", "second_percent": 35, "third": "As", "third_percent": 25, "fourth": null, "fourth_percent": 0}, "nominal_atomic_percent": {"As": 25.0, "Ge": 40.0, "S": 35.0}, "method": "One cell of this glass, which learned potentials quenched from the melt and DFT then relaxed. One cell's values scatter about the glass's. The melts were cooled under a load, which was chosen to bring six trial glasses near their measured densities. So fast a quench leaves more disorder than a real glass has, and the composition may really crystallise or unmix. The cells were relaxed in r²SCAN+rVV10 at one k-point, without spin, first by VASP and then more tightly by our DFT code, which moved this cell's atoms by up to 0.04 Å. The density, the neighbours, the spectrum and HSE06's levels are our DFT code's, of the cells as it left them. The moduli, the formation energy and any dielectric constant are VASP's, of the cells as VASP had left them. A cell counts as relaxed if no force is over 0.15 eV/Å. A learned potential proposes how the ions follow a strain or a field, and directions in which it slides are pinned. That can leave one cell's modulus a fifth too high. The moduli are Voigt's averages, an upper bound. Neighbours are counted within 0.4 Å of the sum of their covalent radii but not across four-membered rings, and their means are over the atoms. The mean bond length averages each kind of bond's median. The formation energy is from the elements' crystals and molecules, whose runs had their own cutoff and k-meshes, with no correction. The electrons' responses are plain r²SCAN's. The spectrum is our DFT code's, of independent electrons on a 2×2×2 mesh, with the empty bands raised by HSE06's shift. Tauc's line is fitted where α is 100,000 to 400,000 per cm. The index is at 1550 nm, from that spectrum alone. The index leaves out the defects' absorption, below the Tauc gap or under 0.25 eV in r²SCAN. From that cut up to the foot of the range of Tauc's fit, or to 0.2 eV above the cut if that is higher, ε₂ is capped by a curve of Tauc's form, (1 − cut/E)², which is scaled to meet the spectrum there, so that ε₂ falls to zero with no step. That shape is a choice. The cut, and the share of ε₂ that the cap keeps, are the whole glass's. A nearly gapless cell's index can be a fifth from the others'. In plain r²SCAN this cell's gap is 0.31 eV at Γ, but 0.05 eV on the spectrum's mesh, so a gap at Γ overstates its band gap.", "check_against_measurements": {"summary": "Against measurements on chalcogenide films and glasses, this method's mean error, and its root-mean-square error in a change, were: density 3% low and 4% (32 cases, and 1 with no value); Young's modulus 14% low and 20% (32 cases); index 7% high and 11% (18 cases); dielectric constant κ 4% high and 24% (8 cases, and 2 with no value); Tauc gap 22% low and 29% (27 cases). Over amorphous materials of all sorts, they were 1% high and 2% for 50 bond lengths, and 1% high and 13% for 53 coordination numbers. Between like materials the Tauc gap did no better than predicting no change. There were too few cases to judge dielectric constant κ. No formation energy or thermal conductivity was compared. The check didn't have the cap on the spectrum, or our DFT code's relaxation, spectra and levels, so the errors with those are untested.", "properties": {"density": {"bar": "met", "least_change_taken_as_resolved": "10%"}, "Young's modulus": {"bar": "missed, with an error in a change of 20%, against a bar of 13% and 44% for predicting no change", "least_change_taken_as_resolved": "22%"}, "refractive index": {"bar": "missed, with an error in a change of 11%, against a bar of 3.5% and 22% for predicting no change", "least_change_taken_as_resolved": "13%"}, "mean bond length": {"bar": "missed, with an error in a change of 2.7% among films, against a bar of 2% and 22% for predicting no change", "least_change_taken_as_resolved": "4%"}, "mean coordination number": {"bar": "missed, with an error in a change of 13% (15% among films), against a bar of 10% and 69% for predicting no change", "least_change_taken_as_resolved": "17%"}}, "failed": {"Tauc gap, between like materials": "an error in a change of 29%, against a bar of 9% and 24% for predicting no change"}}, "atoms_in_the_cell": {"As": 26, "Ge": 41, "S": 36}, "density_g_per_cm3": 3.958, "youngs_modulus_gpa": null, "mean_coordination": 3.029, "mean_bond_length_angstrom": 2.376, "formation_energy_ev_per_atom": -0.073, "refractive_index": 3.33, "tauc_gap_ev": 0.824, "bulk_modulus_gpa": null, "shear_modulus_gpa": null, "hse06_gap_between_levels_at_gamma_ev": 0.478, "failures": ["It gave no response to a field. As VASP had left it, its ε∞ was very uneven or far too large, as a level in the gap can make it, and is left out."], "structure_from_the_learned_potential": {"cubic_cell_side_angstrom": 13.617, "positions_angstrom": {"As": [[0.934, 2.151, 6.803], [10.746, 6.157, 7.285], [6.214, 1.285, 1.366], [12.697, 8.089, 11.538], [12.365, 2.389, 1.573], [2.275, 3.778, 1.737], [12.904, 11.498, 10.747], [12.678, 6.154, 4.243], [11.852, 2.045, 12.735], [10.005, 8.347, 6.431], [9.115, 4.753, 6.213], [8.808, 9.168, 11.076], [0.012, 5.557, 9.392], [12.267, 4.843, 1.206], [11.103, 4.46, 12.651], [3.122, 10.878, 12.809], [1.611, 3.173, 4.721], [4.431, 4.914, 1.88], [13.597, 8.606, 7.415], [4.881, 1.331, 6.025], [9.278, 11.06, 9.567], [3.435, 1.538, 4.089], [10.192, 5.742, 9.615], [10.704, 12.7, 10.67], [3.775, 4.329, 8.071], [11.912, 8.426, 4.74]], "Ge": [[3.426, 8.51, 3.355], [9.862, 9.914, 13.12], [2.41, 5.146, 6.024], [7.447, 1.094, 5.271], [11.142, 0.255, 4.966], [6.516, 5.105, 6.558], [6.561, 13.149, 3.214], [2.377, 1.67, 0.342], [4.827, 12.981, 7.476], [10.204, 8.59, 2.962], [12.246, 10.238, 12.74], [2.121, 4.472, 9.877], [0.032, 6.1, 6.559], [13.07, 5.635, 11.808], [0.844, 4.729, 13.586], [4.578, 0.765, 13.181], [5.147, 10.55, 7.254], [3.326, 9.043, 0.886], [9.562, 2.387, 6.721], [11.146, 0.008, 8.443], [8.326, 2.512, 0.751], [0.741, 7.877, 9.657], [5.22, 2.857, 2.965], [6.827, 2.959, 11.492], [3.19, 1.971, 7.686], [7.715, 5.716, 9.634], [10.102, 2.561, 2.526], [5.285, 10.069, 3.898], [6.938, 12.042, 10.074], [3.836, 6.1, 4.068], [0.615, 2.543, 12.472], [10.743, 8.098, 10.01], [0.519, 13.426, 6.231], [7.972, 11.3, 2.193], [11.246, 9.704, 8.118], [6.149, 4.895, 12.928], [3.139, 7.197, 12.128], [6.953, 6.778, 2.458], [1.217, 12.108, 0.117], [1.734, 9.86, 6.134], [10.394, 4.809, 4.047]], "S": [[3.297, 4.985, 11.789], [4.9, 7.982, 13.246], [6.858, 13.479, 8.263], [13.26, 12.911, 8.204], [3.308, 0.131, 8.963], [1.43, 9.283, 3.968], [8.936, 6.842, 3.71], [1.602, 0.024, 1.674], [9.651, 10.671, 3.533], [6.772, 6.889, 8.004], [2.878, 8.256, 10.183], [6.988, 6.541, 11.551], [1.278, 2.433, 10.337], [5.143, 1.504, 11.173], [10.065, 12.807, 6.617], [1.623, 7.743, 0.085], [2.26, 12.047, 6.05], [8.783, 11.76, 0.164], [7.978, 4.718, 0.763], [8.616, 1.794, 12.26], [11.56, 2.378, 5.472], [9.871, 8.08, 0.795], [7.168, 3.119, 4.059], [4.918, 12.15, 13.241], [10.622, 2.153, 8.737], [5.945, 6.663, 4.722], [9.658, 0.429, 3.314], [6.694, 10.237, 5.635], [7.2, 3.533, 9.343], [6.625, 9.446, 2.142], [5.882, 10.115, 9.281], [13.263, 10.767, 1.011], [3.618, 8.923, 6.862], [0.397, 13.117, 11.884], [4.553, 12.094, 3.295], [13.001, 12.854, 4.382]]}}, "structure_relaxed_by_dft": {"cubic_cell_side_angstrom": 13.663, "positions_angstrom": {"As": [[0.953, 2.138, 6.828], [10.828, 6.21, 7.201], [6.129, 1.244, 1.377], [12.693, 8.151, 11.534], [12.296, 2.274, 1.53], [2.223, 3.756, 1.754], [12.974, 11.564, 10.825], [12.856, 6.318, 4.333], [11.822, 2.115, 12.711], [10.057, 8.442, 6.405], [9.212, 4.777, 6.138], [8.787, 9.24, 11.052], [13.654, 5.522, 9.518], [12.22, 4.722, 1.31], [11.068, 4.541, 12.783], [3.049, 10.922, 12.932], [1.681, 3.237, 4.833], [4.383, 4.883, 1.881], [0.016, 8.62, 7.407], [4.895, 1.362, 6.057], [9.275, 11.118, 9.546], [3.414, 1.554, 4.141], [10.242, 5.83, 9.539], [10.745, 12.73, 10.691], [3.877, 4.3, 8.213], [11.979, 8.55, 4.713]], "Ge": [[3.479, 8.474, 3.417], [9.853, 9.956, 13.113], [2.569, 5.189, 6.137], [7.519, 1.002, 5.243], [11.154, 0.241, 5.009], [6.596, 5.052, 6.504], [6.516, 13.15, 3.21], [2.314, 1.698, 0.337], [4.844, 13.021, 7.467], [10.264, 8.626, 2.927], [12.233, 10.295, 12.764], [2.128, 4.476, 9.936], [0.179, 6.161, 6.625], [13.052, 5.735, 11.9], [0.765, 4.841, 0.076], [4.515, 0.84, 13.191], [5.224, 10.603, 7.259], [3.363, 9.077, 0.941], [9.608, 2.409, 6.801], [11.256, 0.068, 8.495], [8.265, 2.405, 0.841], [0.709, 7.872, 9.686], [5.202, 2.839, 2.994], [6.892, 3.023, 11.55], [3.209, 1.955, 7.756], [7.777, 5.754, 9.61], [10.054, 2.465, 2.574], [5.329, 10.054, 3.864], [6.932, 12.166, 10.106], [3.944, 6.055, 4.123], [0.549, 2.679, 12.54], [10.743, 8.185, 9.983], [0.525, 13.459, 6.235], [7.936, 11.32, 2.162], [11.276, 9.809, 8.121], [6.207, 4.948, 12.964], [3.102, 7.244, 12.199], [7.101, 6.657, 2.383], [1.163, 12.177, 0.176], [1.781, 9.867, 6.158], [10.542, 4.867, 3.965]], "S": [[3.204, 5.029, 11.881], [4.889, 8.004, 13.287], [6.884, 13.54, 8.231], [13.358, 12.999, 8.245], [3.352, 0.078, 9.001], [1.494, 9.344, 3.975], [9.057, 6.82, 3.695], [1.594, 0.045, 1.725], [9.624, 10.674, 3.503], [6.807, 6.862, 7.954], [2.838, 8.274, 10.228], [7.107, 6.55, 11.567], [1.317, 2.441, 10.428], [5.112, 1.661, 11.214], [10.077, 12.916, 6.713], [1.613, 7.825, 0.119], [2.259, 12.078, 6.048], [8.779, 11.789, 0.145], [7.992, 4.648, 0.832], [8.558, 1.717, 12.39], [11.603, 2.356, 5.441], [9.921, 8.112, 0.76], [7.159, 3.066, 4.083], [4.831, 12.248, 13.194], [10.834, 2.229, 8.768], [6.098, 6.575, 4.622], [9.647, 0.324, 3.363], [6.731, 10.28, 5.596], [7.355, 3.542, 9.39], [6.624, 9.465, 2.078], [6.019, 10.135, 9.249], [13.262, 10.771, 1.004], [3.7, 8.967, 6.869], [0.36, 13.203, 11.994], [4.514, 12.066, 3.301], [12.984, 12.8, 4.464]]}}, "structure_as_vasp_had_left_it": {"cubic_cell_side_angstrom": 13.673, "positions_angstrom": {"As": [[0.952, 2.141, 6.829], [10.84, 6.215, 7.204], [6.141, 1.245, 1.379], [12.701, 8.159, 11.545], [12.31, 2.269, 1.539], [2.226, 3.752, 1.759], [12.979, 11.568, 10.827], [12.862, 6.338, 4.327], [11.835, 2.099, 12.726], [10.067, 8.453, 6.41], [9.222, 4.785, 6.133], [8.786, 9.249, 11.061], [13.66, 5.519, 9.534], [12.222, 4.719, 1.315], [11.076, 4.53, 12.792], [3.064, 10.932, 12.932], [1.682, 3.241, 4.834], [4.387, 4.888, 1.876], [0.01, 8.63, 7.413], [4.897, 1.361, 6.059], [9.276, 11.132, 9.558], [3.417, 1.556, 4.14], [10.254, 5.834, 9.548], [10.749, 12.744, 10.704], [3.883, 4.306, 8.22], [11.99, 8.57, 4.717]], "Ge": [[3.48, 8.481, 3.415], [9.858, 9.967, 13.123], [2.563, 5.198, 6.144], [7.525, 1.008, 5.259], [11.157, 0.228, 5.009], [6.597, 5.057, 6.511], [6.522, 13.163, 3.222], [2.325, 1.697, 0.335], [4.847, 13.027, 7.471], [10.27, 8.642, 2.933], [12.24, 10.307, 12.775], [2.132, 4.476, 9.945], [0.154, 6.162, 6.63], [13.06, 5.742, 11.916], [0.763, 4.837, 0.081], [4.528, 0.837, 13.203], [5.229, 10.607, 7.264], [3.367, 9.086, 0.936], [9.611, 2.412, 6.793], [11.255, 0.067, 8.5], [8.279, 2.411, 0.844], [0.708, 7.873, 9.692], [5.208, 2.844, 2.995], [6.9, 3.024, 11.556], [3.211, 1.959, 7.762], [7.785, 5.761, 9.615], [10.064, 2.462, 2.587], [5.333, 10.06, 3.868], [6.932, 12.18, 10.12], [3.941, 6.059, 4.122], [0.552, 2.672, 12.55], [10.748, 8.195, 9.99], [0.524, 13.467, 6.238], [7.94, 11.335, 2.167], [11.287, 9.824, 8.127], [6.209, 4.95, 12.974], [3.107, 7.244, 12.207], [7.102, 6.674, 2.379], [1.172, 12.182, 0.169], [1.782, 9.872, 6.163], [10.55, 4.893, 3.948]], "S": [[3.208, 5.024, 11.894], [4.897, 8.005, 13.296], [6.891, 13.551, 8.236], [13.365, 13.017, 8.255], [3.355, 0.078, 9.009], [1.494, 9.359, 3.975], [9.055, 6.842, 3.708], [1.596, 0.043, 1.722], [9.631, 10.693, 3.51], [6.813, 6.873, 7.957], [2.844, 8.271, 10.231], [7.113, 6.556, 11.577], [1.322, 2.435, 10.434], [5.13, 1.646, 11.217], [10.076, 12.919, 6.718], [1.615, 7.831, 0.116], [2.262, 12.085, 6.063], [8.787, 11.806, 0.147], [7.996, 4.657, 0.835], [8.575, 1.727, 12.396], [11.606, 2.349, 5.434], [9.928, 8.12, 0.764], [7.166, 3.071, 4.089], [4.844, 12.252, 13.239], [10.828, 2.232, 8.766], [6.099, 6.584, 4.622], [9.649, 0.311, 3.359], [6.74, 10.281, 5.602], [7.357, 3.548, 9.391], [6.631, 9.472, 2.079], [6.024, 10.142, 9.26], [13.277, 10.781, 1.005], [3.703, 8.968, 6.872], [0.375, 13.202, 11.984], [4.516, 12.077, 3.313], [12.993, 12.795, 4.469]]}}, "notes_on_the_results": {"why_null": "Values of youngs_modulus_gpa, bulk_modulus_gpa and shear_modulus_gpa that aren't known to be sound are left out."}, "run_times": ["melt and quench on a learned NEP in LAMMPS, and an anneal on PET-MAD-S 1.6, 6 runs (97 to 103 atoms): 1,334 to 1,493 s each on 4 vCPUs (Intel Xeon).", "r²SCAN+rVV10 relaxation in our DFT code, 6 runs (97 to 103 atoms): 37 to 75 s each on 8 vCPUs (AMD EPYC).", "r²SCAN optical spectrum and HSE06 levels in our DFT code, 6 runs (97 to 103 atoms): 81 to 367 s each on 16 vCPUs (AMD EPYC, Intel Xeon)."]}